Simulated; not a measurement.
{"formula": "C18H4F4N4S4", "space_group": "P-1", "property": "effective masses", "method": {"name": "r²SCAN+rVV10 without spin–orbit coupling or phonons, as the bare bands' conductivity masses, averaged over each edge's carriers at 300 K", "program": "The DFT code and BoltzTraP2 26.3.1", "known_error": "We have no test on crystals of molecules or on bands as narrow as its electrons', whose masses depend strongly on the functional, and whose real carriers often hop as small polarons."}, "notes": ["A carrier's mass is the harmonic mean over directions.", "The distance to the next band is the least at one k-point, among the states within 0.1 eV of the edge.", "Values are capped at 50 mₑ. A heavier mass is only rough, and the interpolation's noise can make it far too light.", "Coordinates of k are in the reciprocal axes of the conventional cell."], "caution": "The crystal's structure or ground state is in some doubt; see the notes after the results.", "structure": {"cell": {"a": 4.291, "b": 6.5, "c": 14.861, "alpha": 82.45, "beta": 91.92, "gamma": 77.38}, "sites": [["C", "2i", 0.0483, 0.0135, 0.1245], ["C", "2i", 0.0619, 0.6133, 0.8581], ["C", "2i", 0.0882, 0.2217, 0.0992], ["C", "2i", 0.0853, 0.469, 0.4648], ["C", "2i", 0.1401, 0.0327, 0.8068], ["C", "2i", 0.2546, 0.6554, 0.7863], ["C", "2i", 0.2909, 0.8676, 0.76], ["C", "2i", 0.3998, 0.2434, 0.3526], ["C", "2i", 0.4307, 0.4576, 0.3254], ["H", "2i", 0.0303, 0.4538, 0.8793], ["H", "2i", 0.177, 0.1918, 0.7873], ["N", "2i", 0.4011, 0.4929, 0.7421], ["N", "2i", 0.4685, 0.9144, 0.6891], ["S", "2i", 0.179, 0.2026, 0.4471], ["S", "2i", 0.229, 0.6492, 0.3881], ["F", "2i", 0.2032, 0.8611, 0.0794], ["F", "2i", 0.2801, 0.2541, 0.0324]], "relaxed_in": "r²SCAN+rVV10", "starting_structure": "a measured one from the Crystallography Open Database"}, "values": {"electron_mass_mₑ": 4.5, "electron_masses_by_direction_mₑ": {"at 34° from a": 2.2, "at 17° from [111]": 5.1, "at 18° from the normal to the ac plane": "over 50"}, "electron_density_of_states_mass_mₑ": 6.0, "effective_density_of_conduction_states_at_300_K_per_cm3": 3.7e+20, "conduction_bottom_at": "zone-boundary point k = (0, 0.5, 0)", "distance_to_the_next_conduction_band_eV": 0.08, "hole_mass_mₑ": 2.0, "hole_masses_by_direction_mₑ": {"at 24° from [1−10]": 0.93, "along [110]": 2.6, "normal to the ab plane": "over 50"}, "hole_density_of_states_mass_mₑ": 2.4, "effective_density_of_valence_states_at_300_K_per_cm3": 9.2e+19, "valence_top_at": "zone-boundary point k = (0.5, 0.5, 0)", "distance_to_the_next_valence_band_eV": 1.26}, "ground_state": {"method": "r²SCAN+rVV10", "program": "dft", "energy_above_hull_meV_per_atom": 302, "magnetic_order": "none"}, "notes_on_the_results": {"notes": ["Electrons, whose edge lies at the zone-boundary point k = (0, 0.5, 0): 2.21 mₑ at 34° from a, 5.09 at 17° from [111] and 63 at 18° from the normal to the ac plane, with a harmonic mean of 4.51. Their density-of-states mass, with all bands and valleys, is 6.00 mₑ. At the edge's own wavevector, the next band lies 0.25 eV higher. Among the states within 0.1 eV of the edge, that vertical distance falls to about 0.08 eV.", "Holes, whose edge lies at the zone-boundary point k = (0.5, 0.5, 0): 0.93 mₑ at 24° from [1−10], 2.64 along [110] and 62 normal to the ab plane, with a harmonic mean of 2.05. Their density-of-states mass, with all bands and valleys, is 2.39 mₑ. At the edge's own wavevector, the next band lies 1.38 eV lower. Among the states within 0.1 eV of the edge, that vertical distance falls to about 1.26 eV.", "The remaining notes are on the crystal's structure and ground state.", "Its cell's a ends 11% longer than in the measured structure from which it began, which is beyond the usual error.", "In our tests on crystals of molecules, so narrow a gap in r²SCAN+rVV10 was typically 25 to 40% narrower than HSE06's, which may itself be too narrow."]}, "run_times": {"this_property": ["r²SCAN+rVV10 single point with band energies, 5 runs (34 atoms, 24 k-points): from 14 s (bands at 82 k-points) to 30 s (bands at 320 k-points) on 16 vCPUs (AMD EPYC), summing to 1.9 min.", "BoltzTraP2, band interpolation and Boltzmann transport (34 atoms, 3 bands, 612 irreducible k-points): 14 s on 4 vCPUs (AMD EPYC).", "Together these used 31 vCPU-minutes."]}}